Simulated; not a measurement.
{"formula": "TaIr5Ga4", "space_group": "P4/mmm", "property": "plasma frequency and Fermi velocity", "method": {"name": "r²SCAN", "program": "The DFT code and BoltzTraP2 26.3.1", "known_error": "In our tests on 28 metals, its plasma frequencies missed the measured ones by 13% in the median and were mostly too high, most of all in the magnets Fe and FeSn, at 1.7 and 2.6 times the measured."}, "notes": ["BoltzTraP2 interpolated the bands from 952 irreducible k-points. The sums over the Fermi surface are at 300 K, without spin–orbit coupling. The plasma frequency is Drude's, unscreened. All electrons are taken to have one mean free path λ, which isn't calculated. Correlations that make electrons heavier are left out."], "structure": {"cell": {"a": 2.943, "c": 16.404}, "sites": [["Ta", "1a", 0, 0, 0], ["Ir", "1d", 0.5, 0.5, 0.5], ["Ir", "2h", 0.5, 0.5, 0.1159], ["Ir", "2h", 0.5, 0.5, 0.3086], ["Ga", "2g", 0, 0, 0.2109], ["Ga", "2g", 0, 0, 0.4038]], "relaxed_in": "r²SCAN", "starting_structure": "a calculated one from the Alexandria database"}, "values": {"plasma_frequency_eV": 5.36, "rms_fermi_velocity_1e5_m_per_s": 7.78, "resistivity_times_mean_free_path_1e-16_ohm_m2": 14.9, "lowest_plasma_frequency_eV": 4.95, "highest_plasma_frequency_eV": 5.55, "resistivity_times_mean_free_path_along_best_axis_1e-16_ohm_m2": 12.9, "resistivity_times_mean_free_path_along_worst_axis_1e-16_ohm_m2": 21.3}, "ground_state": {"method": "r²SCAN", "program": "dft", "energy_above_hull_meV_per_atom": 86, "magnetic_order": "none"}, "notes_on_the_results": {"notes": ["The plasma frequency is 5.55 eV in the ab plane and 4.95 along c, with a root mean square of 5.36. On their own k-mesh, these sums have 0.26 states per eV and atom at the Fermi level.", "The resistivity times λ is 12.9 × 10⁻¹⁶ Ω m² in the ab plane and 21.3 along c, with a harmonic mean of 14.9."]}, "run_times": {"this_property": ["r²SCAN single point with band energies (10 atoms, 507 k-points, bands at 63 k-points): 17 s on 4 vCPUs (AMD EPYC).", "r²SCAN single point with band energies, 6 runs (10 atoms, 507 k-points): from 7 s (bands at 156 k-points) to 25 s (bands at 952 k-points) on 16 vCPUs (AMD EPYC), summing to 92 s.", "BoltzTraP2, band interpolation and Boltzmann transport, 4 runs (10 atoms, 10 bands): from 12 s (156 irreducible k-points) to 25 s (952 irreducible k-points) on 4 vCPUs (AMD EPYC), summing to 68 s.", "Together these used 30 vCPU-minutes."]}}